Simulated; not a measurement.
{"formula": "CsK2InCl6", "space_group": "R3", "property": "effective masses", "method": {"name": "r²SCAN+rVV10 without spin–orbit coupling or phonons, as the bare bands' conductivity masses, averaged over each edge's carriers at 300 K", "program": "The DFT code and BoltzTraP2 26.3.1", "known_error": "We have no test on bands as narrow as its holes', whose masses depend strongly on the functional, and whose real carriers often hop as small polarons, while in our tests the electrons' masses of 12 semiconductors were 8% off HSE06's."}, "notes": ["A carrier's mass is the harmonic mean over directions.", "The distance to the next band is the least at one k-point, among the states within 0.1 eV of the edge.", "Coordinates of k are in the reciprocal axes of the conventional cell.", "The remaining notes are on the crystal's structure and ground state.", "The gap of a halide in r²SCAN+rVV10 is typically 25 to 35% too narrow, by our tests."], "values": {"electron_mass_mₑ": 0.93, "electron_masses_by_direction_mₑ": {"in the ab plane": 0.94, "along c": 0.92}, "electron_density_of_states_mass_mₑ": 0.85, "effective_density_of_conduction_states_at_300_K_per_cm3": 2e+19, "conduction_bottom_at": "Γ", "distance_to_the_next_conduction_band_eV": 2.02, "hole_mass_mₑ": 17, "hole_masses_by_direction_mₑ": {"in the ab plane": 18, "along c": 15}, "hole_density_of_states_mass_mₑ": 21, "effective_density_of_valence_states_at_300_K_per_cm3": 2.4e+21, "valence_top_at": "zone-boundary point k = (0.5, 0, 0.5)", "distance_to_the_next_valence_band_eV": 0.01}, "structure": {"cell": {"a": 7.666, "c": 19.747}, "sites": [["Cs", "3a", 0, 0, 0], ["K", "3a", 0, 0, 0.2011], ["K", "3a", 0, 0, 0.7208], ["In", "3a", 0, 0, 0.5167], ["Cl", "9b", 0.0656, 0.3827, 0.1129], ["Cl", "9b", 0.0823, 0.6867, 0.2626]], "relaxed_in": "r²SCAN+rVV10", "starting_structure": "a calculated one from the Alexandria database"}, "ground_state": {"method": "r²SCAN+rVV10", "program": "dft", "energy_above_hull_meV_per_atom": 67, "magnetic_order": "none"}, "run_times": {"this_property": ["r²SCAN+rVV10 single point with band energies, 2 runs (10 atoms, 3×3×3 k-mesh): 20 s (bands at 35 k-points) and 25 s (bands at 38 k-points) on 4 vCPUs (Intel Xeon).", "r²SCAN+rVV10 single point with band energies, 3 runs (10 atoms, 3×3×3 k-mesh): from 20 s (bands at 190 k-points) to 36 s (bands at 320 k-points) on 16 vCPUs (Intel Xeon), summing to 89 s.", "BoltzTraP2, band interpolation and Boltzmann transport (10 atoms, 10 bands, 223 irreducible k-points): 6 s on 4 vCPUs (AMD EPYC).", "Together these used 27 vCPU-minutes."]}}